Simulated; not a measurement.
{"formula": "Ba3Ga2Si2", "space_group": "Immm", "property": "Bader charges", "method": {"name": "r²SCAN, with Bader's analysis of the density", "program": "our DFT code", "known_error": "In our tests on over 100 crystals, our DFT code's and VASP's mean charges of an element differed by 0.01 e in the median, and by about 0.3 e at most, in perchlorates, where our DFT code's match a calculation with all the electrons."}, "notes": ["A Bader charge is not an oxidation state: in a salt it's usually smaller, and in an alloy it also counts how the atoms share the space.", "Our own script averages the atoms' charges, and gives any maximum of the density on a bond between two like atoms of a non-metal or metalloid to those atoms.", "Electrons between the atoms, as in an electride, count as an atom's unless the density has a maximum there."], "structure": {"cell": {"a": 4.266, "b": 5.085, "c": 19.754}, "sites": [["Ba", "2a", 0, 0, 0], ["Ba", "4j", 0.5, 0, 0.183], ["Ga", "4i", 0, 0, 0.4371], ["Si", "4j", 0.5, 0, 0.3685]], "relaxed_in": "r²SCAN", "starting_structure": "a calculated one, made by putting other elements into a structure from the Materials Project or the Crystallography Open Database and relaxing it with the learned potential PET-OMat"}, "values": {"mean_charges_e": {"Ba": 1.17, "Ga": -0.46, "Si": -1.29}, "mean_basin_volumes_Å3": {"Ba": 30.8, "Ga": 24.9, "Si": 36.1}}, "ground_state": {"method": "r²SCAN", "program": "our DFT code", "energy_above_hull_meV_per_atom": 0, "magnetic_order": "none"}, "run_times": {"this_property": ["Our DFT code, r²SCAN single point with Bader charges (7 atoms, 480 k-points): 23 s on 4 vCPUs (AMD EPYC)."]}}